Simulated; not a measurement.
{"material": "monolayer SnS on Sc(10-10)", "family": "contacts to monolayer semiconductors", "design": {"channel": "SnS", "contact": "Sc", "face": "(10-10)"}, "system": "monolayer SnS on Sc(10-10)", "channel": "SnS", "contact": "Sc", "contact_structure": "hcp", "contact_face": "(10-10)", "method": "One unstrained sheet on a slab of the contact, relaxed in r²SCAN+rVV10 by our DFT code, with 0.1 eV of Gaussian smearing, from a structure that the learned potential PET-MAD had chosen and relaxed. The Fermi level and the electrostatic potential are from r²SCAN+rVV10 single points in our DFT code. The work of separation is from r²SCAN+rVV10 single points on the whole and its two parts, in our DFT code. The free sheet's HSE06 band edges, from our DFT code, with corrections for spin–orbit coupling and the k-mesh from r²SCAN+rVV10 in VASP 6.6.1 (our patched build), are placed by the electrostatic potential at the sheet's innermost atoms. The values are the cells' weighted mean.", "check_against_measurements": {"summary": "Against published spectra of 18 monolayers on clean conductors (such as those of Bruix et al.), hole barriers were 0.20 eV off (root mean square, and 0.64 at worst), and the change from one channel to another 0.13 eV off, while three monolayer transistors' electron barriers (Xing et al. and Liu et al.) were 0.16 to 0.63 eV under the calculated ones. The change from one contact to another is much less sure: in those spectra it was 0.23 eV off, no better than predicting no change (0.20), and in devices, mostly of thicker flakes that were calculated as one sheet, it was 0.34 eV off against 0.42, a gain that rests on one laboratory's series, with only 5 of 14 large calculated changes measured at half their size or more. One more measured contact gave no result, as its relaxation didn't settle. A later comparison, with one spectrum each of MoSSe, WSSe, PtTe₂, phosphorene, arsenene and PbI₂ (such as that of Sakano et al.), was worse: their hole barriers were 0.38 eV off (0.73 for phosphorene), and a change of channel 0.41 eV, against 0.73 for predicting none. Beyond those, only the dichalcogenides of Mo and W, PtSe₂, InSe and GaSe were compared. The other properties, the metallic compounds and most of the other contacts weren't.", "properties": {"electron barrier": {"bar": "missed, with an error of 0.23 eV in a change of contact in spectra, against 0.20 for predicting no change, though it met the bar in devices and, over all the spectra, for a change of channel", "least_change_taken_as_resolved": "0.45 eV"}, "hole barrier": {"bar": "missed, with an error of 0.23 eV in a change of contact in spectra, against 0.20 for predicting no change, though it met the bar in devices and, over all the spectra, for a change of channel", "least_change_taken_as_resolved": "0.45 eV"}}, "failed": {"a barrier's change between two contacts, against spectra": "an error in a change of 0.23 eV, against a bar of 0.40 and 0.20 for predicting no change, though it beat that against devices"}}, "limits": "This is an ideal, clean and static contact to an undoped sheet, unlike a metal that is evaporated straight onto one. The free sheet's edges are moved rigidly, which leaves out the contact's screening of the gap and the mixing of their states. Barriers read from transistors can be far lower. Only pure Fe, Co and Ni have spin, and no charge density wave is looked for, though a contact's free top layer can relax into one. The sheet can shift one thin slab's work function by up to about 0.3 eV.", "caution": "Some of these results are doubtful; see the notes after them.", "definitions": "The electron barrier is the sheet's conduction edge less the Fermi level, and the hole barrier the Fermi level less its valence edge. The spacing is between the two facing planes of atoms. Each element of the sheet's lower face counts as a plane of its own, and the spacing is to the mean height of whichever lies lower. The work of separation parts the two without letting either relax.", "free_sheet": {"structure": "puckered", "lattice_A": [3.959, 4.351], "ionisation_energy_eV": 5.134, "electron_affinity_eV": 2.996}, "values": {"electron_barrier_eV": 0.801, "hole_barrier_eV": 1.337, "work_function_of_slab_underside_eV": 3.655, "vacuum_level_change_on_adding_sheet_eV": 0.366, "rigid_work_of_separation_J_per_m2": 4.399, "spacing_between_outer_planes_A": 1.53}, "cells": [{"contact_thickness": "6 planes", "contact_strains": [0.0342, -0.0295], "area_A2": 137.8, "weight": 0.5, "values": {"electron_barrier_eV": 0.786, "hole_barrier_eV": 1.352, "work_function_of_slab_underside_eV": 3.634, "vacuum_level_change_on_adding_sheet_eV": 0.367, "rigid_work_of_separation_J_per_m2": 4.525, "spacing_between_outer_planes_A": 1.453}, "largest_force_eV_per_A": 0.026, "structure_from_learned_potential": {"cell_A": [[0.0, 8.701, 0.0], [-15.837, -4.351, 0.0], [0.0, 0.0, 26.764]], "symbols": ["Sn", "Sn", "S", "S", "Sn", "Sn", "S", "S", "Sn", "Sn", "S", "S", "Sn", "Sn", "S", "S", "Sn", "Sn", "S", "S", "Sn", "Sn", "S", "S", "Sn", "Sn", "S", "S", "Sn", "Sn", "S", "S", "Sc", "Sc", "Sc", "Sc", "Sc", "Sc", "Sc", "Sc", "Sc", "Sc", "Sc", "Sc", "Sc", "Sc", "Sc", "Sc", "Sc", "Sc", "Sc", "Sc", "Sc", "Sc", "Sc", "Sc", "Sc", "Sc", "Sc", "Sc", "Sc", "Sc", "Sc", "Sc", "Sc", "Sc", "Sc", "Sc", "Sc", "Sc", "Sc", "Sc", "Sc", "Sc", "Sc", "Sc", "Sc", "Sc", "Sc", "Sc"], "positions_A": [[-14.602, 3.545, 17.527], [-14.3, 6.962, 18.889], [-16.09, 5.06, 19.117], [-14.799, 6.715, 16.191], [-17.043, 8.051, 16.199], [-14.203, 10.431, 19.764], [-16.049, 8.913, 18.794], [-14.18, 11.073, 14.39], [-12.514, 5.074, 15.494], [-9.99, 6.727, 17.798], [-12.02, 5.101, 18.036], [-9.718, 5.869, 15.156], [-11.703, 8.147, 16.009], [-10.512, 11.323, 18.315], [-12.226, 9.377, 18.471], [-11.18, 11.54, 15.749], [-6.749, 3.987, 14.979], [-6.431, 6.65, 18.027], [-7.537, 4.369, 17.406], [-6.269, 7.223, 15.379], [-9.05, 9.408, 15.083], [-6.368, 10.896, 18.274], [-8.479, 9.573, 17.554], [-5.392, 10.638, 15.89], [-3.868, 5.069, 15.766], [-2.142, 6.995, 18.782], [-4.183, 5.273, 18.215], [-1.01, 7.125, 16.34], [-3.622, 8.04, 15.272], [-2.309, 10.904, 18.582], [-3.697, 8.756, 17.703], [-1.901, 10.281, 14.514], [-1.655, 5.932, 14.111], [-4.002, 2.97, 13.865], [0.238, 0.178, 14.893], [-9.663, 3.641, 13.894], [-6.191, 0.677, 13.857], [-11.911, 1.276, 13.8], [-7.967, -2.058, 13.657], [-13.851, -1.455, 13.898], [-14.9, 1.275, 12.393], [-0.964, 2.971, 12.646], [-13.061, 4.101, 12.691], [-6.898, 3.59, 12.3], [-2.964, 0.182, 12.606], [-8.975, 0.799, 12.384], [-4.913, 6.155, 13.111], [-10.975, -2.0, 12.954], [-0.99, 7.342, 10.864], [-2.97, 4.622, 10.864], [-14.848, -2.991, 10.864], [-8.908, 5.166, 10.864], [-4.949, 1.903, 10.864], [-10.888, 2.447, 10.864], [-6.929, -0.816, 10.864], [-12.868, -0.272, 10.864], [-13.858, 2.719, 9.757], [-15.837, 0.0, 9.757], [-11.878, -3.263, 9.757], [-5.939, 4.894, 9.757], [-1.98, 1.632, 9.757], [-7.919, 2.175, 9.757], [-3.959, -1.088, 9.757], [-9.898, -0.544, 9.757], [-15.837, -4.351, 8.086], [-1.98, 5.982, 8.086], [-13.858, -1.632, 8.086], [-7.919, -2.175, 8.086], [-3.959, 3.263, 8.086], [-9.898, 3.807, 8.086], [-5.939, 0.544, 8.086], [-11.878, 1.088, 8.086], [-12.868, 4.079, 7.0], [-14.848, 1.36, 7.0], [-10.888, -1.903, 7.0], [-4.949, 6.254, 7.0], [-0.99, 2.991, 7.0], [-6.929, 3.535, 7.0], [-2.97, 0.272, 7.0], [-8.908, 0.816, 7.0]]}, "structure_after_dft": {"cell_A": [[0.0, 8.701, 0.0], [-15.837, -4.351, 0.0], [0.0, 0.0, 26.764]], "symbols": ["Sn", "Sn", "S", "S", "Sn", "Sn", "S", "S", "Sn", "Sn", "S", "S", "Sn", "Sn", "S", "S", "Sn", "Sn", "S", "S", "Sn", "Sn", "S", "S", "Sn", "Sn", "S", "S", "Sn", "Sn", "S", "S", "Sc", "Sc", "Sc", "Sc", "Sc", "Sc", "Sc", "Sc", "Sc", "Sc", "Sc", "Sc", "Sc", "Sc", "Sc", "Sc", "Sc", "Sc", "Sc", "Sc", "Sc", "Sc", "Sc", "Sc", "Sc", "Sc", "Sc", "Sc", "Sc", "Sc", "Sc", "Sc", "Sc", "Sc", "Sc", "Sc", "Sc", "Sc", "Sc", "Sc", "Sc", "Sc", "Sc", "Sc", "Sc", "Sc", "Sc", "Sc"], "positions_A": [[-14.575, 3.541, 17.459], [-14.287, 6.918, 18.899], [-16.069, 5.036, 19.042], [-14.838, 6.572, 16.186], [-16.922, 8.096, 16.123], [-14.24, 10.432, 19.702], [-16.069, 8.945, 18.602], [-14.122, 11.099, 14.352], [-12.535, 5.102, 15.538], [-10.085, 6.69, 17.796], [-12.184, 5.082, 18.162], [-9.682, 5.846, 15.192], [-11.801, 8.213, 16.078], [-10.485, 11.317, 18.336], [-12.181, 9.372, 18.548], [-11.197, 11.572, 15.784], [-6.745, 3.952, 14.988], [-6.376, 6.622, 18.073], [-7.492, 4.34, 17.394], [-6.262, 7.179, 15.397], [-9.103, 9.336, 15.08], [-6.382, 10.834, 18.264], [-8.527, 9.513, 17.528], [-5.387, 10.604, 15.879], [-3.837, 4.999, 15.805], [-2.127, 6.887, 18.813], [-4.153, 5.204, 18.246], [-1.076, 7.123, 16.279], [-3.591, 7.967, 15.305], [-2.278, 10.876, 18.436], [-3.735, 8.686, 17.684], [-1.931, 10.254, 14.523], [-1.688, 5.894, 14.082], [-3.998, 2.939, 13.888], [0.218, 0.086, 14.752], [-9.658, 3.631, 13.918], [-6.205, 0.622, 13.888], [-11.9, 1.279, 13.838], [-7.955, -2.099, 13.642], [-13.903, -1.416, 13.961], [-14.923, 1.291, 12.39], [-0.989, 2.914, 12.638], [-13.0, 4.122, 12.681], [-6.915, 3.593, 12.287], [-2.962, 0.162, 12.587], [-9.001, 0.788, 12.379], [-4.939, 6.128, 13.171], [-10.945, -1.981, 13.0], [-0.99, 7.342, 10.885], [-2.97, 4.622, 10.885], [-14.848, -2.991, 10.885], [-8.908, 5.166, 10.885], [-4.949, 1.903, 10.885], [-10.888, 2.447, 10.885], [-6.929, -0.816, 10.885], [-12.868, -0.272, 10.885], [-13.858, 2.719, 9.747], [-15.837, 0.0, 9.747], [-11.878, -3.263, 9.747], [-5.939, 4.894, 9.747], [-1.98, 1.632, 9.747], [-7.919, 2.175, 9.747], [-3.959, -1.088, 9.747], [-9.898, -0.544, 9.747], [-15.837, -4.351, 8.081], [-1.98, 5.982, 8.081], [-13.858, -1.632, 8.081], [-7.919, -2.175, 8.081], [-3.959, 3.263, 8.081], [-9.898, 3.807, 8.081], [-5.939, 0.544, 8.081], [-11.878, 1.088, 8.081], [-12.868, 4.079, 7.026], [-14.848, 1.36, 7.026], [-10.888, -1.903, 7.026], [-4.949, 6.254, 7.026], [-0.99, 2.991, 7.026], [-6.929, 3.535, 7.026], [-2.97, 0.272, 7.026], [-8.908, 0.816, 7.026]]}}, {"contact_thickness": "8 planes", "contact_strains": [0.0342, -0.0295], "area_A2": 137.8, "weight": 0.5, "values": {"electron_barrier_eV": 0.815, "hole_barrier_eV": 1.322, "work_function_of_slab_underside_eV": 3.676, "vacuum_level_change_on_adding_sheet_eV": 0.365, "rigid_work_of_separation_J_per_m2": 4.273, "spacing_between_outer_planes_A": 1.606}, "largest_force_eV_per_A": 0.026, "structure_from_learned_potential": {"cell_A": [[0.0, 8.701, 0.0], [-15.837, -4.351, 0.0], [0.0, 0.0, 29.724]], "symbols": ["Sn", "Sn", "S", "S", "Sn", "Sn", "S", "S", "Sn", "Sn", "S", "S", "Sn", "Sn", "S", "S", "Sn", "Sn", "S", "S", "Sn", "Sn", "S", "S", "Sn", "Sn", "S", "S", "Sn", "Sn", "S", "S", "Sc", "Sc", "Sc", "Sc", "Sc", "Sc", "Sc", "Sc", "Sc", "Sc", "Sc", "Sc", "Sc", "Sc", "Sc", "Sc", "Sc", "Sc", "Sc", "Sc", "Sc", "Sc", "Sc", "Sc", "Sc", "Sc", "Sc", "Sc", "Sc", "Sc", "Sc", "Sc", "Sc", "Sc", "Sc", "Sc", "Sc", "Sc", "Sc", "Sc", "Sc", "Sc", "Sc", "Sc", "Sc", "Sc", "Sc", "Sc", "Sc", "Sc", "Sc", "Sc", "Sc", "Sc", "Sc", "Sc", "Sc", "Sc", "Sc", "Sc", "Sc", "Sc", "Sc", "Sc"], "positions_A": [[-14.571, 3.493, 20.346], [-13.969, 6.915, 22.104], [-15.896, 5.165, 21.764], [-14.019, 7.173, 19.391], [-16.797, 8.195, 18.495], [-14.017, 10.622, 22.724], [-15.798, 8.747, 22.418], [-13.874, 11.075, 17.281], [-13.022, 4.894, 18.444], [-9.927, 6.413, 20.716], [-11.716, 4.791, 21.451], [-9.834, 5.906, 17.983], [-11.656, 8.125, 19.11], [-10.27, 11.337, 21.381], [-12.078, 9.476, 21.554], [-10.666, 11.3, 18.725], [-6.68, 4.012, 17.87], [-6.246, 6.733, 20.804], [-7.38, 4.307, 20.272], [-6.235, 7.201, 18.143], [-8.758, 9.6, 18.005], [-6.096, 10.832, 21.075], [-8.046, 9.291, 20.409], [-5.209, 10.633, 18.637], [-3.753, 5.06, 18.581], [-2.07, 7.0, 21.503], [-3.949, 5.163, 21.015], [-0.844, 6.884, 19.084], [-3.537, 8.009, 18.059], [-1.709, 11.503, 21.225], [-3.699, 8.632, 20.448], [-1.779, 10.244, 17.405], [-1.884, 5.935, 16.565], [-3.885, 2.995, 16.677], [-0.041, -0.269, 17.079], [-9.69, 3.734, 16.723], [-6.045, 0.645, 16.638], [-11.74, 1.222, 16.725], [-8.023, -2.04, 16.531], [-13.959, -1.414, 16.811], [-14.868, 1.324, 15.332], [-0.947, 2.972, 15.458], [-12.952, 4.147, 15.543], [-6.934, 3.55, 15.207], [-2.948, 0.201, 15.42], [-8.915, 0.816, 15.272], [-5.0, 6.136, 15.89], [-10.998, -1.871, 15.801], [-0.99, 7.342, 13.736], [-2.97, 4.622, 13.736], [-14.848, -2.991, 13.736], [-8.908, 5.166, 13.736], [-4.949, 1.903, 13.736], [-10.888, 2.447, 13.736], [-6.929, -0.816, 13.736], [-12.868, -0.272, 13.736], [-13.858, 2.719, 12.679], [-15.837, 0.0, 12.679], [-11.878, -3.263, 12.679], [-5.939, 4.894, 12.679], [-1.98, 1.632, 12.679], [-7.919, 2.175, 12.679], [-3.959, -1.088, 12.679], [-9.898, -0.544, 12.679], [-15.837, -4.351, 10.794], [-1.98, 5.982, 10.794], [-13.858, -1.632, 10.794], [-7.919, -2.175, 10.794], [-3.959, 3.263, 10.794], [-9.898, 3.807, 10.794], [-5.939, 0.544, 10.794], [-11.878, 1.088, 10.794], [-12.868, 4.079, 9.767], [-14.848, 1.36, 9.767], [-10.888, -1.903, 9.767], [-4.949, 6.254, 9.767], [-0.99, 2.991, 9.767], [-6.929, 3.535, 9.767], [-2.97, 0.272, 9.767], [-8.908, 0.816, 9.767], [-14.848, -2.991, 8.052], [-0.99, 7.342, 8.052], [-12.868, -0.272, 8.052], [-6.929, -0.816, 8.052], [-2.97, 4.622, 8.052], [-8.908, 5.166, 8.052], [-4.949, 1.903, 8.052], [-10.888, 2.447, 8.052], [-11.878, -3.263, 7.0], [-13.858, 2.719, 7.0], [-9.898, -0.544, 7.0], [-3.959, -1.088, 7.0], [-15.837, 0.0, 7.0], [-5.939, 4.894, 7.0], [-1.98, 1.632, 7.0], [-7.919, 2.175, 7.0]]}, "structure_after_dft": {"cell_A": [[0.0, 8.701, 0.0], [-15.837, -4.351, 0.0], [0.0, 0.0, 29.724]], "symbols": ["Sn", "Sn", "S", "S", "Sn", "Sn", "S", "S", "Sn", "Sn", "S", "S", "Sn", "Sn", "S", "S", "Sn", "Sn", "S", "S", "Sn", "Sn", "S", "S", "Sn", "Sn", "S", "S", "Sn", "Sn", "S", "S", "Sc", "Sc", "Sc", "Sc", "Sc", "Sc", "Sc", "Sc", "Sc", "Sc", "Sc", "Sc", "Sc", "Sc", "Sc", "Sc", "Sc", "Sc", "Sc", "Sc", "Sc", "Sc", "Sc", "Sc", "Sc", "Sc", "Sc", "Sc", "Sc", "Sc", "Sc", "Sc", "Sc", "Sc", "Sc", "Sc", "Sc", "Sc", "Sc", "Sc", "Sc", "Sc", "Sc", "Sc", "Sc", "Sc", "Sc", "Sc", "Sc", "Sc", "Sc", "Sc", "Sc", "Sc", "Sc", "Sc", "Sc", "Sc", "Sc", "Sc", "Sc", "Sc", "Sc", "Sc"], "positions_A": [[-14.656, 3.519, 20.288], [-14.015, 7.031, 22.134], [-15.886, 5.27, 21.687], [-13.996, 7.49, 19.467], [-16.726, 8.16, 18.504], [-14.154, 10.689, 22.697], [-15.953, 8.854, 22.403], [-13.945, 11.196, 17.213], [-12.846, 4.971, 18.632], [-9.878, 6.747, 20.641], [-11.915, 5.201, 21.055], [-9.889, 6.048, 17.991], [-11.668, 8.52, 19.247], [-10.306, 11.608, 21.242], [-12.045, 9.663, 21.597], [-11.117, 11.675, 18.71], [-6.718, 4.155, 17.961], [-6.06, 6.881, 20.882], [-7.296, 4.496, 20.353], [-6.248, 7.166, 18.205], [-8.731, 9.679, 17.871], [-6.208, 10.894, 21.031], [-8.402, 9.658, 20.325], [-5.442, 10.677, 18.572], [-3.711, 5.042, 18.591], [-2.078, 7.072, 21.498], [-3.958, 5.263, 21.052], [-0.819, 6.807, 19.115], [-3.482, 7.972, 17.982], [-1.762, 11.531, 21.164], [-3.67, 8.709, 20.31], [-1.895, 10.26, 17.438], [-1.86, 5.939, 16.581], [-3.935, 2.989, 16.699], [-0.121, -0.245, 17.014], [-9.721, 3.788, 16.788], [-6.01, 0.51, 16.592], [-11.782, 1.306, 16.719], [-8.024, -1.99, 16.537], [-13.95, -1.438, 16.929], [-14.876, 1.308, 15.322], [-0.943, 2.907, 15.484], [-12.935, 4.166, 15.527], [-6.957, 3.512, 15.264], [-2.957, 0.208, 15.39], [-8.944, 0.854, 15.231], [-5.006, 6.133, 15.897], [-10.985, -1.804, 15.794], [-0.99, 7.342, 13.749], [-2.97, 4.622, 13.749], [-14.848, -2.991, 13.749], [-8.908, 5.166, 13.749], [-4.949, 1.903, 13.749], [-10.888, 2.447, 13.749], [-6.929, -0.816, 13.749], [-12.868, -0.272, 13.749], [-13.858, 2.719, 12.686], [-15.837, 0.0, 12.686], [-11.878, -3.263, 12.686], [-5.939, 4.894, 12.686], [-1.98, 1.632, 12.686], [-7.919, 2.175, 12.686], [-3.959, -1.088, 12.686], [-9.898, -0.544, 12.686], [-15.837, -4.351, 10.799], [-1.98, 5.982, 10.799], [-13.858, -1.632, 10.799], [-7.919, -2.175, 10.799], [-3.959, 3.263, 10.799], [-9.898, 3.807, 10.799], [-5.939, 0.544, 10.799], [-11.878, 1.088, 10.799], [-12.868, 4.079, 9.762], [-14.848, 1.36, 9.762], [-10.888, -1.903, 9.762], [-4.949, 6.254, 9.762], [-0.99, 2.991, 9.762], [-6.929, 3.535, 9.762], [-2.97, 0.272, 9.762], [-8.908, 0.816, 9.762], [-14.848, -2.991, 8.048], [-0.99, 7.342, 8.048], [-12.868, -0.272, 8.048], [-6.929, -0.816, 8.048], [-2.97, 4.622, 8.048], [-8.908, 5.166, 8.048], [-4.949, 1.903, 8.048], [-10.888, 2.447, 8.048], [-11.878, -3.263, 7.03], [-13.858, 2.719, 7.03], [-9.898, -0.544, 7.03], [-3.959, -1.088, 7.03], [-15.837, 0.0, 7.03], [-5.939, 4.894, 7.03], [-1.98, 1.632, 7.03], [-7.919, 2.175, 7.03]]}}], "notes_on_the_results": {"notes": ["in the first cell, the contact's top atoms have rearranged, by up to 0.78 Å over the learned potential's relaxation and DFT's, while the slab's underside was held flat, so the barriers and the step in the vacuum level include any change that this makes in the contact", "in the first cell, the atoms of the sheet's lowest plane lie from 0.36 to 2.28 Å over the contact's top plane, and the barriers are means over places that differ by up to 0.47 eV", "in the second cell, the contact's top atoms have rearranged, by up to 0.42 Å over the learned potential's relaxation and DFT's, while the slab's underside was held flat, so the barriers and the step in the vacuum level include any change that this makes in the contact", "in the second cell, the atoms of the sheet's lowest plane lie from 0.48 to 2.73 Å over the contact's top plane, and the barriers are means over places that differ by up to 0.59 eV", "a bond in the sheet has changed by over 10%, so the barriers only say where the free sheet's edges would lie"]}, "run_times": ["starting structure from the learned potential PET-MAD, 2 runs (80 to 96 atoms): 86 to 88 s each on 16 vCPUs (Intel Xeon).", "r²SCAN+rVV10 relaxation in our DFT code (80 atoms): 1,612 s on 16 vCPUs (Intel Xeon).", "r²SCAN+rVV10 single point in our DFT code, 2 runs (80 to 96 atoms): 128 to 207 s each on 60 vCPUs (Intel Xeon).", "r²SCAN+rVV10 single points on the whole and its two parts in our DFT code (80 atoms): 717 s on 16 vCPUs (Intel Xeon).", "r²SCAN+rVV10 relaxation in our DFT code (96 atoms): 1,526 s on 60 vCPUs (Intel Xeon).", "r²SCAN+rVV10 single points on the whole and its two parts in our DFT code (96 atoms): 188 s on 60 vCPUs (Intel Xeon)."]}